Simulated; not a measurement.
{"property": "capture of carriers at a defect's level", "host": "wurtzite ZnO", "formula": "ZnO", "space_group": "P6_3mc", "defect": "Mg on a site of Zn next to N on a site of O", "symbol": "Mg_Zn–N_O", "level": "(+2/+1)", "method": "Every value is calculated by DFT, and not measured, in our plane-wave PAW DFT code. Each is under its method's name: the screened hybrid HSE06; DD-r²SCAN, which is r²SCAN with a share of 1/ε∞ = 0.229 of unscreened exact exchange; the middle-range hybrid HISS; or plain r²SCAN, whose gap is too narrow. The cell has 140 sites, on r²SCAN's lattice, with one mean-value k-point and smooth cutoffs centred on 510 eV (HSE06 and HISS) and 540 eV (DD-r²SCAN and r²SCAN). Each charge's start came from a search of many sites, shapes and spins in r²SCAN and HSE06, on an earlier build. HSE06 relaxed those starts. To find two states that a downhill path joins, one charge's structure is then given the other charge and relaxed. Each method relaxed both states at those spins, and followed each along the line through the minima, with closed shells kept unpolarised. Lower electronic states were searched for at both minima's structures, and not at the other points. The points take a looser SCF tolerance than the default, which moved a test's energy by under 0.2 meV. Where the carrier leaves its orbital on the defect, the difference of the two curves is extended as a straight line. Levels have Kumagai and Oba's correction (Phys. Rev. B 89, 195205), and count from that method's own band edges. The ions beyond the cell are added, as a second vibration that a point charge displaces, to the relaxation energies, Huang–Rhys factors, light, barriers and cross-sections. Cross-sections follow Alkauskas, Yan and Van de Walle (Phys. Rev. B 90, 075202), on each method's anharmonic curves. All take HSE06's electron–phonon coupling with the bands within 26 meV of the edge, uncorrected for the cell's charge, and a point charge's Sommerfeld factor at HSE06's harmonic mean mass. That analysis is by our own code. There is no spin–orbit coupling, dispersion term, vibrational entropy or narrowing of the gap by vibrations.", "lab_check": {"result": "This kind missed most of the marks that were set before it was compared with measurements. Only its levels passed. The figures are HSE06's, mostly for Si, Ge and GaN, and no gate oxide or silicon nitride was checked.", "levels": "Passed in HSE06 and DD-r²SCAN, and missed in the other two. 55 of 57 were found, and missed by 0.13 eV on average (10% of the gap), and by up to 0.67. DD-r²SCAN's missed by 0.13, HISS's by 0.18 and r²SCAN's by 0.28. Differences within a host missed by 0.14 eV, which is 90% of their mean size, though those over 0.2 eV had the right sign in 93% of pairs. The only three in oxides (Ga₂O₃ and ZnO) were all about 0.4 eV too shallow (34 to 71% of their depth). HSE06's gaps of GaN and AlN are 8% too narrow, and the other hybrids' 5 to 16% too wide. Oxides' gaps may be further off.", "relaxation_energies": "Missed. 20 were too large by 0.17 eV on average (53% of the measured mean), as an offset and not a factor, and the other hybrids' were larger still. In GaN about 0.07 eV of that comes from how the measured ones are defined. Changes within a host were good to 28%, and those over 0.1 eV had the right sign in 96% of pairs. Ten phonon energies were 37% too low, largely as they leave out the ions beyond the cell.", "light": "Missed. All 16 energies were too low, by 0.45 eV on average (17%; DD-r²SCAN's missed by 12% and HISS's by 11%) and by up to 1.3 in ZnO, though changes over 0.2 eV within a host all had the right sign. Ten widths in GaN were within 11% on average, but their order was unreliable.", "cross_sections": "Missed badly. 30 of 44 got a value. The 16 that release under three times their relaxation energy were off by a median factor of 10, and by up to 10⁵. The other 14 were off by a median factor of about 6,000, and by up to 10¹⁰ or more, nearly all too low, as were all 7 at attractive centres.", "barriers": "Missed. The cross-sections' own had a value for only 11, which missed by 0.02 eV on average, or as much as their size. Of the 16 classical barriers on the curves, 8 were under 0.1 eV, and the rest were 0.12 to 2.3 eV. So a high barrier or a small cross-section here doesn't show that the real capture is slow."}, "known_error": "A random sample, of 69 levels of 25 defects, was repeated in HSE06 in a cell about twice as large, at one k-point. In gaps over 2 eV the levels moved by 0.3% of the gap on average, the relaxation energies by 1.5% of their mean and the barriers by 5% of theirs. In narrower gaps those were 1.3%, 7% and 27%, the last mostly in a few cases. Cross-sections typically moved under twofold, but at worst by over 10⁵ (in Ge). By the later, fuller set of those repeats, about one in nine distances between the minima, and one in seven Huang–Rhys factors, moved by 10% or more. Searching 26 crossings in all coordinates changed their barriers by about 20% of their mean, and lowered 5 by over 0.1 eV. In a small cell, VASP's HSE06 repeated 172 sums of the two relaxation energies to 0.3% of their mean in the wider gaps, and to 0.5% in the narrower. In one more it ended in another electronic state, and was 55% higher. A barrier that rests on an extended curve is rough. Searching 61 defects again, with three times the random moves, found a lower state at 7 of their 183 stable charges (4%).", "definitions": "Q is the mass-weighted distance along the straight line from the higher charge's minimum (x = 0) to the lower's (x = 1). A charge's relaxation energy is its energy at the other's structure above its own minimum. Its phonon energy is from the cell's curvature along Q about that minimum, and its Huang–Rhys factor counts the phonons in its relaxation. A barrier on the curves is the least classical energy at which the two states meet, with the carrier at its band's edge. Tunnelling or a crossing off the line can make a real activation energy far lower, and a repulsive centre's field adds to it. Marcus's is (released − λ)²/4λ, for the mean relaxation energy λ, where the two are within twofold. A capture is inverted if it releases more than the final charge's relaxation energy. Light's energies are vertical ones, between the level and that band's edge. They're given where they lie in the gap and both charges keep the carrier on the defect, and don't show that it glows. A width is at half height, for a Gaussian. It takes one vibration along the line for all those in the cell, and so is narrower than they would give wherever soft and stiff ones both take part. A cross-section is for direct capture by many phonons alone, into one final structure, and is the coefficient over √(3kT/m), with the density-of-states mass. It leaves out capture through excited or hydrogen-like states, other vibrations, Auger capture and light, so a real one can be far larger. The carrier is taken to be in its band, though many oxides trap holes by themselves. A host's atom between the sites, with an empty site beside it, has sometimes just swung aside by about 1 Å, with its bonds whole. A small v is a vacancy.", "notes_with_values_in_HSE06_unless_they_name_another_method": ["Some of these results are doubtful; see the notes after them."], "band_gap_eV": {"HSE06": 2.54, "DD-r²SCAN": 3.35, "HISS": 3.46, "r²SCAN": 1.26}, "level_above_valence_band_eV": {"HSE06": 2.47, "DD-r²SCAN": 2.93, "HISS": 3.14, "r²SCAN": 1.47}, "distance_between_the_minima_u½Å": {"HSE06": 5.72, "DD-r²SCAN": 5.76, "HISS": 5.66, "r²SCAN": 5.97}, "longest_move_of_an_atom_Å": {"HSE06": 0.44, "DD-r²SCAN": 0.44, "HISS": 0.43, "r²SCAN": 0.46}, "part_of_each_relaxation_energy_from_ions_beyond_the_cell_eV": 0.21, "states": [{"charge": 2, "net_spin_μB": 1, "structure_in_HSE06": "One Mg lies 0.83 Å from a 4-fold site of Zn, with 4 O at 1.90 to 2.19 Å, 1 N at 2.11 Å and 2 Zn at 2.74 Å. One N lies 0.33 Å from a 4-fold site of O, with 1 O at 1.37 Å, 2 Zn at 2.07 to 2.08 Å and 1 Mg at 2.11 Å. One O lies between the sites, with 1 N at 1.37 Å, 1 Mg at 1.97 Å and 3 Zn at 2.13 to 2.71 Å. A 4-fold site of O is empty, 2.79 Å from the Mg, 2.91 Å from the N and 1.54 Å from the O.", "relaxation_energy_eV": {"HSE06": 1.26, "DD-r²SCAN": 1.33, "HISS": 1.41, "r²SCAN": 1.11}, "phonon_energy_meV": {"HSE06": 16, "DD-r²SCAN": 16, "HISS": 17, "r²SCAN": 14}, "Huang_Rhys_factor": {"HSE06": 70.0, "DD-r²SCAN": 73.0, "HISS": 74.0, "r²SCAN": 66.0}}, {"charge": 1, "net_spin_μB": 2, "structure_in_HSE06": "One Mg lies 0.90 Å from a 4-fold site of Zn, with 4 O at 1.90 to 2.15 Å, 1 N at 2.22 Å and 2 Zn at 2.72 Å. One N lies on a 4-fold site of O, with 1 O at 1.36 Å, 3 Zn at 2.07 to 2.16 Å and 1 Mg at 2.22 Å. One O lies between the sites, with 1 N at 1.36 Å, 1 Mg at 1.93 Å and 3 Zn at 2.17 to 2.63 Å. A 4-fold site of O is empty, 2.85 Å from the Mg, 3.10 Å from the N and 1.74 Å from the O.", "relaxation_is_a_rough_one_from_an_extended_curve_in": "HSE06, DD-r²SCAN, HISS and r²SCAN", "relaxation_energy_eV": {"HSE06": 1.15, "DD-r²SCAN": 0.96, "HISS": 1.06, "r²SCAN": 0.92}, "phonon_energy_meV": {"HSE06": 16, "DD-r²SCAN": 17, "HISS": 18, "r²SCAN": 13}, "Huang_Rhys_factor": {"HSE06": 63.0, "DD-r²SCAN": 48.0, "HISS": 51.0, "r²SCAN": 57.0}}], "electron_capture": {"reaction": "Mg_Zn–N_O(+2) + e⁻ → Mg_Zn–N_O(+1)", "centre": "attractive", "energy_released_eV": {"HSE06": 0.08, "DD-r²SCAN": 0.42, "HISS": 0.32, "r²SCAN": -0.21}, "barrier_rests_on_an_extended_curve_in": "HSE06, DD-r²SCAN, HISS and r²SCAN", "barrier_on_the_curves_eV": {"DD-r²SCAN": 0.09}, "Marcus's_barrier_eV": {"HSE06": 0.26, "DD-r²SCAN": 0.12, "HISS": 0.17, "r²SCAN": 0.37}, "absorbed_light_that_frees_the_carrier_eV": {"HSE06": 1.33, "DD-r²SCAN": 1.74, "HISS": 1.73, "r²SCAN": 0.89}, "doubts_on_the_cross_section": "An attractive centre often captures much faster through its hydrogen-like states. A value over 1.7e-13 cm² passes what s-wave scattering allows at 300 K, so it only shows that the capture is very fast.", "direct_multiphonon_cross_section_at_300_K_cm²": {"HSE06": 6.6e-16, "DD-r²SCAN": 6.4e-13, "HISS": 5.6e-14, "r²SCAN": 7.2e-18}, "its_range_among_the_hybrids_in_decades": 3.0, "in_HSE06": {"coupling_eV_per_u½Å": 0.18, "coupling_taken_at": "Mg_Zn–N_O(+1)", "Sommerfeld_factor_at_300_K": 18.0, "coefficient_at_300_K_cm³_per_s": 1.6e-08, "cross_section_cm²": {"150 K": 7.9e-19, "450 K": 6.7e-15}, "its_activation_energy_near_300_K_eV": 0.18}}, "hole_capture": {"reaction": "Mg_Zn–N_O(+1) + h⁺ → Mg_Zn–N_O(+2)", "centre": "repulsive", "energy_released_eV": {"HSE06": 2.47, "DD-r²SCAN": 2.93, "HISS": 3.14, "r²SCAN": 1.47}, "barrier_on_the_curves_eV": {"r²SCAN": 0.03}, "Marcus's_barrier_eV": {"HSE06": 0.33, "DD-r²SCAN": 0.7, "HISS": 0.73, "r²SCAN": 0.05}, "emitted_light_eV": {"HSE06": 1.21, "DD-r²SCAN": 1.6, "HISS": 1.73, "r²SCAN": 0.37}, "its_width_at_0_K_eV": {"HSE06": 0.43, "DD-r²SCAN": 0.44, "HISS": 0.46}, "doubts_on_the_cross_section": "In r²SCAN the curves cross close to the minimum at which the coupling was taken, where a coupling that is linear in the move vanishes, so the cross-section may be off tenfold or more, mostly by being too small.", "direct_multiphonon_cross_section_at_300_K_cm²": {"HSE06": 7.2e-23, "DD-r²SCAN": "under 1e-24", "HISS": "under 1e-24", "r²SCAN": 7.8e-20}, "in_HSE06": {"coupling_eV_per_u½Å": 0.0079, "coupling_taken_at": "Mg_Zn–N_O(+1)", "Sommerfeld_factor_at_300_K": 0.0015, "coefficient_at_300_K_cm³_per_s": 6.4e-16, "cross_section_cm²": {"150 K": "under 1e-24", "450 K": 1.7e-21}, "its_activation_energy_near_300_K_eV": 0.21}}, "agreement_between_methods": {"the_level_lies": {"in the gap's upper half": "HSE06, DD-r²SCAN and HISS", "outside the gap": "r²SCAN"}, "the_lower_barrier_on_the_curves_is": {"the electron's": "HSE06, DD-r²SCAN and HISS", "the hole's": "r²SCAN"}, "the_electron's_capture_is": {"not inverted": "HSE06, DD-r²SCAN, HISS and r²SCAN"}, "the_hole's_capture_is": {"inverted": "HSE06, DD-r²SCAN, HISS and r²SCAN"}, "range_of_λ_among_the_hybrids_as_percent_of_its_mean": 8}, "atoms_in_HSE06": {"orbital_that_takes_the_carrier": "By Löwdin's projections at x = 0.75 and one k-point, which can make like atoms differ, it has 22% on Zn5 (mostly s), 22% on Zn6 (mostly s) and 9% on Zn3 (mostly s), and 10% on the half of the atoms that is furthest from the defect.", "bonds_and_near_distances_that_change_most_Å_from_+2_to_+1": ["Zn5–Zn6 3.95 → 3.16", "Zn4–N1 2.372 → 2.164", "O1–Zn6 3.49 → 3.29", "O1–Zn5 3.46 → 3.27", "Mg1–N1 2.107 → 2.215", "O8–Zn5 1.883 → 1.960", "Zn6–O7 1.884 → 1.959", "Zn5–O5 1.886 → 1.953", "Zn6–O6 1.887 → 1.953"], "columns": "atom | place at x = 0, in Å from the defect's middle | move to x = 1, in Å | moments at x = 0 and 1, in μB | Bader charges likewise", "nearest_atoms": ["Mg1 | -0.75 0.44 -1.21 | -0.03 0.01 -0.06 | 0.01 0.02 | 1.73 1.73", "N1 | 1.02 -0.59 -0.71 | 0.09 -0.05 -0.15 | 0.45 0.46 | -0.70 -0.69", "O1 | 0.28 -0.16 0.35 | 0.06 -0.03 -0.19 | 0.36 0.39 | -0.77 -0.78", "O2 | -0.59 2.33 -1.14 | -0.01 0.01 -0.03 | 0.00 0.01 | -1.41 -1.41", "O3 | -2.31 -0.65 -1.13 | -0.01 0.00 -0.03 | 0.00 0.01 | -1.41 -1.41", "Zn1 | 1.14 -2.63 -0.36 | 0.01 -0.02 0.01 | 0.05 0.05 | 1.29 1.29", "Zn2 | 2.84 0.34 -0.35 | 0.02 0.00 0.00 | 0.06 0.05 | 1.29 1.29", "Zn3 | 1.29 -0.75 2.14 | -0.17 0.10 -0.01 | 0.01 0.11 | 1.31 1.23", "O4 | -0.61 0.36 -3.40 | -0.01 0.00 -0.02 | 0.00 0.00 | -1.37 -1.38", "Zn4 | 1.07 -0.61 -3.08 | 0.01 -0.01 0.05 | 0.01 0.01 | 1.27 1.26", "Zn5 | -2.51 -0.82 2.30 | 0.34 0.25 -0.07 | 0.00 0.22 | 1.26 1.05", "Zn6 | -0.54 2.60 2.32 | -0.05 -0.43 -0.07 | 0.00 0.22 | 1.26 1.05", "O5 | -3.79 0.33 1.54 | 0.03 -0.01 0.01 | 0.00 0.03 | -1.29 -1.30", "O6 | -2.18 3.13 1.54 | 0.02 -0.02 0.01 | 0.00 0.03 | -1.29 -1.30", "O7 | 1.09 3.13 1.55 | -0.07 -0.07 0.02 | 0.00 0.02 | -1.29 -1.30", "O8 | -2.16 -2.52 1.55 | 0.02 0.10 0.02 | 0.00 0.02 | -1.29 -1.30"]}, "curves_in_HSE06": {"columns": "x | Q in u½Å | the cell's energy in eV above its own minimum, of Mg_Zn–N_O(+2) | of Mg_Zn–N_O(+1). Brackets mark a point that the curve leaves out, as one charge's electrons are changing their state there or before it, and a dash one that wasn't obtained.", "points": ["-1.65 | -9.42 | 2.612 | (2.745)", "-1.22 | -6.97 | 1.409 | (1.582)", "-0.80 | -4.57 | 0.600 | (0.805)", "-0.38 | -2.15 | 0.134 | (0.354)", "0.00 | 0.00 | 0.000 | (0.203)", "0.25 | 1.43 | 0.061 | (0.193)", "0.50 | 2.86 | 0.251 | (0.150)", "0.75 | 4.29 | 0.577 | 0.052", "1.00 | 5.72 | 1.047 | 0.000", "1.44 | 8.23 | 2.210 | 0.231", "1.69 | 9.66 | 3.032 | 0.624", "1.99 | 11.41 | 4.077 | 1.431", "2.29 | 13.09 | 5.425 | 2.642"]}, "host_crystal": {"primitive_cell_Å": ["3.2354 0.0000 0.0000", "-1.6177 2.8020 0.0000", "0.0000 0.0000 5.2115"], "supercell_matrix": [[2, 4, -1], [1, -3, -1], [-4, -3, -1]], "nearest_image_Å": 12.4, "means_over_directions_in_r²SCAN": {"optical_permittivity": 4.36, "static_permittivity": 9.08, "mean_longitudinal_optical_phonon_meV": 70}, "masses_of_one_band_and_valley_in_HSE06": {"electron": {"density_of_states": 0.25, "harmonic_mean": 0.25}, "hole": {"density_of_states": 1.7, "harmonic_mean": 0.7}}}, "notes_on_the_results": {"notes_with_values_in_HSE06_unless_they_name_another_method": ["Mg_Zn–N_O(+2) is never the lowest charge (a negative U), by at least 0.25 eV: +3 and 0 are equal at 0.49 eV from the valence band's edge.", "This Mg_Zn–N_O(+1) lies 2.00 eV above the lowest that was found at that charge, and so is metastable. The level between the two charges' lowest states is at 0.47 eV from the valence band's edge.", "Mg_Zn–N_O(+1) is never the lowest charge (a negative U), by at least 0.23 eV: +3 and 0 are equal at 0.49 eV from the valence band's edge.", "In the search for starts this pair at +2 and +1 lay above its separated parts at every Fermi level, so there it isn't bound, and would last only while they can't move.", "In r²SCAN the level lies outside the gap, so one of the two charges would give up its carrier to a band."]}, "run_times": ["HSE06 relaxation and search for lower electronic states in our DFT code, 4 runs (140 atoms): 31 to 52 s each on one H100.", "HSE06 in our DFT code: both charges' relaxations, the points of both curves, and the searches for lower electronic states (140 atoms): 198 s on one H100.", "HSE06 relaxation of the perfect supercell, and band edges in the primitive cell, in our DFT code (140 atoms): 13 s on one H200.", "HSE06 electron–phonon couplings with the band edges in our DFT code (140 atoms): 75 s on one H100.", "DD-r²SCAN in our DFT code: both charges' relaxations, the points of both curves, and the searches for lower electronic states (140 atoms): 255 s on one H100.", "DD-r²SCAN relaxation of the perfect supercell, and band edges in the primitive cell, in our DFT code (140 atoms): 17 s on one H200.", "HISS in our DFT code: both charges' relaxations, the points of both curves, and the searches for lower electronic states (140 atoms): 248 s on one H100.", "HISS relaxation of the perfect supercell, and band edges in the primitive cell, in our DFT code (140 atoms): 26 s on one H200.", "r²SCAN in our DFT code: both charges' relaxations, the points of both curves, and the searches for lower electronic states (140 atoms): 986 s on 32 vCPUs (AMD EPYC 9755).", "r²SCAN relaxation of the perfect supercell, and band edges in the primitive cell, in our DFT code (140 atoms): 12 s on 32 vCPUs (AMD EPYC)."]}